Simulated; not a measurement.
{"formula": "KNOF2", "space_group": "Pnma", "property": "surface energy and band edges", "of": {"face": "(0 0 1)", "termination": "O, with N at 1.09 Å, 2 F at 1.85 Å, K at 2.34 Å and O at 3.65 Å beneath it as cut"}, "method": {"name": "r²SCAN on a slab, with HSE06 for the band edges that are marked so", "program": "dft", "known_error": "In our tests on ten faces, ionisation energies were on average 0.4 eV off in HSE06 and 0.8 in r²SCAN, and up to 1.1 and 1.7 too low (MgO), and seven faces' affinities 0.3 and 0.4 eV off on average, and up to 0.9 and 1.2; the surface energy is untested."}, "notes": ["The band edges are the crystal's own, and leave out the face's states in the gap.", "The cut isn't flat, but goes round some atoms.", "The cut breaks 14.0 K–O (3.24 to 3.29 Å) and 9.3 K–F (2.65 Å) bonds per nm², for the two new faces together.", "The slab is bare and stoichiometric. A learned potential (PET-OMat) chose its cut and starting positions, from which r²SCAN relaxed it, with its middle held. A reconstruction may have been missed.", "The remaining notes are on the crystal's structure and ground state.", "The gap in r²SCAN is typically 20 to 30% too narrow, by our tests."], "caution": "Some of these results are doubtful; see the notes after them.", "values": {"surface_energy_J_per_m2": 0.23, "ionisation_energy_eV": 7.05, "electron_affinity_eV": 3.28, "ionisation_energy_hse06_eV": 7.7, "electron_affinity_hse06_eV": 2.59, "gap_at_face_eV": 3.59, "filled_surface_states_above_valence_top_eV": 0.18, "tensile_surface_stress_averaged_over_directions_N_per_m": -0.1, "outer_atoms_move_out_from_slab_middle_A": {"O": -0.28}}, "structure": {"cell": {"a": 6.838, "b": 6.279, "c": 7.309}, "sites": [["K", "4c", 0.1152, 0.25, 0.1172], ["N", "4c", 0.0191, 0.25, 0.7117], ["O", "4c", 0.0485, 0.25, 0.5628], ["F", "8d", 0.1739, 0.0186, 0.8156]], "relaxed_in": "r²SCAN", "starting_structure": "a calculated one from the Materials Project", "slab": {"atoms": 60, "thickness_A": 21.9, "surface_cell": {"a": 6.28, "b": 6.84, "gamma": 90.0}}}, "ground_state": {"method": "r²SCAN", "program": "dft", "energy_above_hull_meV_per_atom": 0, "magnetic_order": "none"}, "notes_on_the_results": {"notes": ["Relaxing moves O atoms by up to 1.9 Å, so the values are of a face that has rearranged, and may no longer end as it was cut.", "Another cut of this face gives 0.2 J/m².", "The remaining notes are on the crystal's structure and ground state.", "The crystal's relaxation moved far from the starting structure."]}, "run_times": {"this_property": ["The learned potential PET-OMat, first guess at the structure, which DFT may not use (20 atoms): 8 s on 4 vCPUs (AMD EPYC).", "The learned potential PET-OMat, screening and relaxations of candidate slabs, 3 runs (at most 128 atoms): from 3.0 min (1 face) to 16 min (12 faces) on 16 vCPUs (AMD EPYC), summing to 23 min.", "r²SCAN relaxation in a fixed cell, 10 runs (cell with vacuum): from 18 s (60 atoms, 9 k-points, 7 steps) to 3.2 min (120 atoms, 6 k-points, 7 steps) on 16 vCPUs, summing to 8.7 min.", "r²SCAN single point, 9 runs (cell with vacuum): from 10 s (80 atoms, 2 k-points) to 50 s (120 atoms, 6 k-points) on 16 vCPUs (Intel Xeon), summing to 3.9 min.", "r²SCAN single point, 9 runs: from 14 s (20 atoms, 48 k-points) to 71 s (40 atoms, 12 k-points, cell with vacuum) on 4 vCPUs (Intel Xeon), summing to 5.0 min.", "r²SCAN single point with band energies, 5 runs (cell with vacuum): from 33 s (60 atoms, 12 k-points, bands at 16 k-points) to 91 s (120 atoms, 6 k-points, bands at 14 k-points) on 16 vCPUs (Intel Xeon), summing to 4.9 min.", "r²SCAN single point with band energies, 2 runs (20 atoms, bands at 1 k-point): 11 s (3×3×3 k-mesh) and 12 s (36 k-points) on 4 vCPUs (Intel Xeon).", "HSE06 single point with band energies (20 atoms, 3×3×3 k-mesh, bands at 2 k-points): 19 s on 16 vCPUs (Intel Xeon).", "HSE06 single point, 5 runs (cell with vacuum): from 32 s (40 atoms, 4 k-points) to 1.9 min (80 atoms, 2 k-points) on 16 vCPUs (Intel Xeon), summing to 4.8 min.", "Together these used 12 vCPU-hours.", "These runs were for 5 cuts of its faces together."]}}